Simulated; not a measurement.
{"formula": "Ti6Ru5Ir", "space_group": "Immm", "property": "plasma frequency and Fermi velocity", "method": {"name": "r²SCAN", "program": "The DFT code and BoltzTraP2 26.3.1", "known_error": "In our tests on 28 metals, its plasma frequencies missed the measured ones by 13% in the median and were mostly too high, most of all in the magnets Fe and FeSn, at 1.7 and 2.6 times the measured."}, "notes": ["BoltzTraP2 interpolated the bands from 484 irreducible k-points. The sums over the Fermi surface are at 300 K, without spin–orbit coupling. The plasma frequency is Drude's, unscreened. All electrons are taken to have one mean free path λ, which isn't calculated. Correlations that make electrons heavier are left out."], "structure": {"cell": {"a": 4.341, "b": 6.137, "c": 13.02}, "sites": [["Ti", "4g", 0, 0.2465, 0], ["Ti", "8l", 0, 0.2517, 0.3318], ["Ru", "2b", 0, 0.5, 0.5], ["Ru", "4i", 0, 0, 0.167], ["Ru", "4j", 0.5, 0, 0.3343], ["Ir", "2c", 0.5, 0.5, 0]], "relaxed_in": "r²SCAN", "starting_structure": "a calculated one from the Alexandria database"}, "values": {"plasma_frequency_eV": 4.08, "rms_fermi_velocity_1e5_m_per_s": 6.16, "resistivity_times_mean_free_path_1e-16_ohm_m2": 18.8, "lowest_plasma_frequency_eV": 3.85, "highest_plasma_frequency_eV": 4.22, "resistivity_times_mean_free_path_along_best_axis_1e-16_ohm_m2": 17.2, "resistivity_times_mean_free_path_along_worst_axis_1e-16_ohm_m2": 21.4}, "ground_state": {"method": "r²SCAN", "program": "dft", "energy_above_hull_meV_per_atom": 0, "magnetic_order": "none"}, "notes_on_the_results": {"notes": ["The plasma frequency is 4.22 eV along b, 4.17 along c and 3.85 along a, with a root mean square of 4.08. On their own k-mesh, these sums have 0.24 states per eV and atom at the Fermi level.", "The resistivity times λ is 17.2 × 10⁻¹⁶ Ω m² along b, 18.2 along c and 21.4 along a, with a harmonic mean of 18.8."]}, "run_times": {"this_property": ["r²SCAN single point with band energies, 5 runs (12 atoms, 243 k-points): from 10 s (bands at 77 k-points) to 22 s (bands at 320 k-points) on 16 vCPUs (AMD EPYC), summing to 83 s.", "BoltzTraP2, band interpolation and Boltzmann transport, 3 runs (12 atoms, 9 bands): from 6 s (77 irreducible k-points) to 7 s (484 irreducible k-points) on 4 vCPUs (AMD EPYC), summing to 20 s.", "Together these used 23 vCPU-minutes."]}}